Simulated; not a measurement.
{"formula": "LaAl(BO3)2", "space_group": "R-3", "property": "band gap", "method": {"name": "HSE06, without phonons or spin–orbit coupling, but for the values that name the coupling", "program": "dft"}, "notes": ["HSE06's band edges were sought on its k-mesh, at points where the ground state's bands lie at or near their edges, and where its own levels pointed to a narrower gap. So a place that symmetry doesn't fix is usually taken from those bands, and is only rough.", "Coordinates of k are in the reciprocal axes of the conventional cell."], "values": {"band_gap_eV": 7.09, "gap_type": "indirect", "valence_top_at": "near k = (0, 0.25, 0.5)", "conduction_bottom_at": "near k = (0, 0, 0.75)", "least_direct_gap_eV": 7.15, "least_direct_gap_at": "near k = (0.02, 0.11, 1.11)", "band_gap_with_spin_orbit_eV": 7.08}, "structure": {"cell": {"a": 4.804, "c": 15.83}, "sites": [["La", "3a", 0, 0, 0], ["Al", "3b", 0, 0, 0.5], ["B", "6c", 0, 0, 0.2341], ["O", "18f", 0.0205, 0.4199, 0.9046]], "relaxed_in": "r²SCAN", "starting_structure": "a calculated one from the Alexandria database"}, "ground_state": {"method": "r²SCAN", "program": "dft", "energy_above_hull_meV_per_atom": 10, "band_gap_eV": 5.24, "magnetic_order": "none"}, "notes_on_the_results": {"notes": ["The gap with spin–orbit coupling is HSE06's, less the 0.01 eV that the coupling takes from the gap in r²SCAN on this structure."], "on_the_method": {"known_error": "In our tests on 19 crystals other than halides to which it gave over 6 eV, HSE06 missed the measured gap, mostly an edge of absorption, by 0.65 eV on average, and was usually too narrow."}}, "run_times": {"this_property": ["HSE06 single point with band energies (10 atoms, 4×4×4 k-mesh, bands at 2 k-points): 12 s on 16 vCPUs (AMD EPYC).", "r²SCAN+SOC single point with band energies (10 atoms, 98 k-points, with a search for the band edges over many further k-points): 6 s on 16 vCPUs (AMD EPYC).", "Together these used 4.8 vCPU-minutes.", "Of these, the runs added for a study of the band edges with spin–orbit coupling (methods run: r²SCAN+SOC) used 96 vCPU-seconds.", "A calculation may also rest on runs that weren't added for it."]}}